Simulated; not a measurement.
{"material": "amorphous In₅₂Ga₃₆Sn₁₂ oxide", "family": "amorphous oxide semiconductors", "design": {"base": "In", "second": "Sn", "second_percent": 12, "third": "Ga", "third_percent": 36, "fourth": null, "fourth_percent": 0}, "nominal_atomic_percent": {"Ga": 14.06, "In": 20.31, "O": 60.94, "Sn": 4.69}, "method": "One cell of this glass, which learned potentials quenched from the melt and DFT then relaxed. One cell's values scatter about the glass's. Springs kept the hot anions from pairing. So fast a quench leaves more disorder than a real glass has, and the composition may really crystallise or unmix. VASP then calculated the cells in r²SCAN+rVV10 at one k-point, without spin. A cell counts as relaxed if no force is over 0.15 eV/Å. A learned potential proposes how the ions follow a strain or a field, and directions in which it slides are pinned. That can leave one cell's modulus a fifth too high. The moduli are Voigt's averages, an upper bound. Neighbours are counted within 1.32 times the cation's usual distance to its three nearest anions, and their means are over the cations. The mean bond length averages each kind of bond's median. The formation energy is from the elements' crystals and molecules, whose runs had their own cutoff and k-meshes, with no correction. The electrons' responses are plain r²SCAN's. ε∞ is from our DFT code, by perturbation theory on a 3×3×3 mesh, with the cells as VASP had relaxed them. The ions' part of κ is VASP's, with Born charges from a finite field at one k-point. The spectrum is VASP's, of independent electrons on a 3×3×3 mesh, with the empty bands raised by HSE06's shift. Tauc's line is fitted where α is 30,000 to 200,000 per cm, and no gap is given where it ends well below the cells' lowest transitions. The index is at 633 nm, from our DFT code's ε∞, with that spectrum's dispersion.", "check_against_measurements": {"summary": "Against measurements on dense films and bulk glasses of oxides and oxynitrides, this method's mean error, and its root-mean-square error in a change, were: density 1% low and 5% (45 cases); Young's modulus 18% low and 21% (29 cases); index 1% high and 3% (34 cases); dielectric constant κ 3% low and 37% (76 cases); Tauc gap 13% low and 23% (31 cases, and 1 with no value). Over amorphous materials of all sorts, they were 1% high and 2% for 50 bond lengths, and 1% high and 13% for 53 coordination numbers. No formation energy or thermal conductivity was compared. Those cases had ε∞ from VASP's finite field at one k-point, so the index and κ with our DFT code's ε∞ haven't been compared with measurements.", "properties": {"density": {"bar": "met", "least_change_taken_as_resolved": "12%"}, "Young's modulus": {"bar": "missed, with an error in a change of 21% (23% among films), against a bar of 11% and 64% for predicting no change", "least_change_taken_as_resolved": "26%"}, "refractive index": {"bar": "missed, with an error in a change of 4.1% among films, against a bar of 3.5% and 19% for predicting no change", "least_change_taken_as_resolved": "7%"}, "dielectric constant κ": {"bar": "missed, with an error in a change of 37% (45% among films), against a bar of 15% and 90% for predicting no change", "least_change_taken_as_resolved": "57%"}, "mean bond length": {"bar": "missed, with an error in a change of 2.7% among films, against a bar of 2% and 22% for predicting no change", "least_change_taken_as_resolved": "4%"}, "mean coordination number": {"bar": "missed, with an error in a change of 13% (15% among films), against a bar of 10% and 69% for predicting no change", "least_change_taken_as_resolved": "17%"}}}, "atoms_in_the_cell": {"Ga": 14, "In": 20, "O": 61, "Sn": 5}, "density_g_per_cm3": 6.192, "youngs_modulus_gpa": 101.695, "mean_coordination": 5.205, "mean_bond_length_angstrom": 2.05, "formation_energy_ev_per_atom": -1.855, "static_dielectric_constant": 15.199, "refractive_index": 2.067, "bulk_modulus_gpa": 106.392, "shear_modulus_gpa": 37.926, "electronic_dielectric_constant": 4.077, "hse06_gap_between_levels_at_gamma_ev": 2.635, "failures": [], "structure_from_the_learned_potential": {"cubic_cell_side_angstrom": 10.924, "positions_angstrom": {"Ga": [[6.442, 0.87, 4.606], [10.521, 9.413, 0.219], [8.899, 7.916, 2.438], [0.676, 4.37, 1.779], [7.696, 8.347, 9.952], [10.61, 0.927, 5.296], [4.64, 8.864, 5.404], [4.686, 2.473, 7.255], [4.326, 0.991, 10.551], [3.667, 6.13, 3.767], [3.033, 9.698, 0.686], [10.908, 6.374, 4.363], [5.766, 3.569, 4.534], [5.429, 7.238, 0.091]], "In": [[1.74, 3.579, 4.55], [1.851, 1.283, 1.623], [2.298, 3.475, 9.902], [9.577, 5.904, 10.53], [9.604, 10.173, 7.883], [3.391, 0.576, 4.513], [10.312, 1.598, 10.384], [7.021, 6.675, 4.695], [9.367, 6.395, 6.95], [3.857, 8.311, 8.438], [10.889, 3.709, 7.575], [1.366, 8.84, 3.115], [5.956, 5.423, 7.889], [2.301, 0.767, 8.188], [9.082, 3.738, 4.471], [7.217, 4.955, 1.634], [2.242, 6.742, 0.654], [7.861, 2.342, 7.117], [6.168, 9.721, 2.262], [5.972, 10.587, 8.213]], "O": [[7.259, 4.705, 3.746], [2.022, 1.818, 3.598], [9.118, 0.664, 6.422], [6.073, 1.14, 6.765], [9.486, 8.001, 10.207], [9.137, 9.546, 1.556], [4.714, 4.604, 3.376], [3.74, 8.031, 10.629], [5.367, 5.968, 1.352], [4.717, 10.507, 0.953], [1.404, 7.536, 4.858], [6.043, 3.306, 0.983], [9.853, 1.791, 3.729], [7.409, 0.247, 3.113], [3.292, 5.063, 10.811], [5.243, 3.97, 6.289], [6.087, 1.016, 9.932], [0.011, 0.326, 1.294], [5.374, 8.874, 7.064], [4.917, 7.19, 4.688], [10.647, 7.573, 2.905], [2.385, 4.499, 2.474], [1.903, 4.443, 8.089], [8.587, 1.678, 0.733], [8.306, 4.285, 10.882], [1.965, 7.877, 7.606], [0.487, 5.687, 0.542], [0.723, 2.919, 0.654], [10.052, 5.404, 8.622], [0.776, 10.716, 7.213], [2.63, 10.325, 2.501], [6.62, 8.589, 0.53], [10.865, 4.568, 3.502], [7.334, 8.226, 3.357], [2.853, 5.197, 5.183], [5.007, 1.915, 4.043], [3.96, 10.381, 8.81], [10.426, 10.541, 9.725], [0.452, 2.551, 5.842], [8.747, 2.065, 9.0], [6.417, 3.475, 8.556], [3.5, 2.396, 0.721], [2.923, 7.305, 2.545], [10.118, 8.406, 6.862], [7.721, 9.639, 8.675], [7.368, 2.47, 4.97], [1.301, 8.708, 0.699], [6.481, 6.895, 9.513], [0.289, 10.215, 4.583], [9.036, 3.966, 6.538], [2.944, 9.634, 5.456], [9.133, 6.278, 4.81], [4.065, 6.298, 7.869], [5.316, 10.217, 4.304], [3.253, 1.594, 6.414], [0.39, 5.546, 6.148], [3.786, 2.214, 8.948], [2.464, 0.304, 10.654], [8.602, 6.433, 1.437], [7.274, 6.476, 6.738], [0.821, 2.222, 8.944]], "Sn": [[2.261, 5.982, 6.932], [9.182, 0.582, 2.279], [1.029, 9.039, 6.159], [7.256, 2.643, 10.31], [4.226, 4.13, 1.462]]}}, "structure_relaxed_by_dft": {"cubic_cell_side_angstrom": 10.91, "positions_angstrom": {"Ga": [[6.436, 0.85, 4.613], [10.529, 9.398, 0.21], [8.894, 7.888, 2.475], [0.687, 4.367, 1.792], [7.711, 8.338, 9.961], [10.59, 0.892, 5.319], [4.626, 8.838, 5.408], [4.633, 2.46, 7.208], [4.331, 1.026, 10.541], [3.636, 6.102, 3.756], [3.048, 9.695, 0.668], [10.896, 6.356, 4.355], [5.78, 3.557, 4.532], [5.436, 7.225, 0.09]], "In": [[1.752, 3.533, 4.603], [1.859, 1.282, 1.624], [2.289, 3.484, 9.894], [9.562, 5.897, 10.53], [9.568, 10.189, 7.879], [3.387, 0.556, 4.478], [10.32, 1.586, 10.38], [6.993, 6.665, 4.69], [9.332, 6.414, 6.932], [3.833, 8.305, 8.417], [10.823, 3.714, 7.593], [1.365, 8.821, 3.085], [5.947, 5.42, 7.893], [2.266, 0.775, 8.158], [9.097, 3.667, 4.475], [7.236, 4.927, 1.655], [2.249, 6.737, 0.631], [7.816, 2.365, 7.123], [6.155, 9.712, 2.262], [5.951, 10.569, 8.209]], "O": [[7.292, 4.688, 3.757], [1.992, 1.803, 3.602], [9.043, 0.658, 6.395], [6.026, 1.136, 6.754], [9.512, 7.997, 10.175], [9.14, 9.507, 1.562], [4.733, 4.596, 3.38], [3.754, 8.034, 10.6], [5.382, 5.95, 1.354], [4.724, 10.524, 0.949], [1.421, 7.523, 4.844], [6.048, 3.302, 0.964], [9.848, 1.757, 3.718], [7.408, 0.234, 3.119], [3.312, 5.066, 10.786], [5.264, 3.963, 6.301], [6.082, 1.032, 9.894], [0.033, 0.302, 1.298], [5.381, 8.85, 7.067], [4.891, 7.164, 4.684], [10.668, 7.519, 2.852], [2.405, 4.515, 2.486], [1.856, 4.472, 8.107], [8.562, 1.564, 0.708], [8.422, 4.19, 0.062], [1.934, 7.883, 7.6], [0.505, 5.664, 0.52], [0.729, 2.908, 0.666], [9.974, 5.401, 8.613], [0.73, 10.769, 7.111], [2.646, 10.312, 2.507], [6.599, 8.607, 0.521], [10.856, 4.547, 3.515], [7.301, 8.218, 3.355], [2.85, 5.167, 5.198], [4.995, 1.904, 4.034], [3.909, 10.376, 8.748], [10.483, 10.529, 9.684], [0.372, 2.57, 5.837], [8.774, 2.06, 8.973], [6.476, 3.51, 8.593], [3.501, 2.415, 0.726], [2.927, 7.303, 2.525], [10.104, 8.418, 6.87], [7.708, 9.648, 8.692], [7.359, 2.453, 4.973], [1.324, 8.696, 0.684], [6.511, 6.862, 9.511], [0.266, 10.171, 4.536], [8.988, 3.993, 6.522], [2.935, 9.633, 5.487], [9.114, 6.389, 4.792], [4.048, 6.294, 7.848], [5.301, 10.189, 4.302], [3.177, 1.639, 6.355], [0.368, 5.545, 6.144], [3.773, 2.232, 8.913], [2.467, 0.325, 10.632], [8.537, 6.467, 1.394], [7.242, 6.475, 6.726], [0.819, 2.227, 8.928]], "Sn": [[2.236, 5.985, 6.925], [9.186, 0.537, 2.286], [1.012, 9.032, 6.138], [7.288, 2.629, 10.313], [4.242, 4.141, 1.459]]}}, "run_times": ["r²SCAN response to a field in our DFT code, 4 runs (97 to 100 atoms): 27 to 31 s each on one H100."]}